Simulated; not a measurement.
{"formula": "CsTl2PBr6", "space_group": "R3m", "property": "band gap", "method": {"name": "HSE06, without phonons or spin–orbit coupling, but for the values that name the coupling", "program": "dft", "known_error": "In our tests on ten halides of Tl or Pb, HSE06 without spin–orbit coupling missed the measured gap by 0.3 eV on average, either way."}, "notes": ["HSE06's band edges were sought on its k-mesh, at points where the ground state's bands lie at or near their edges, and where its own levels pointed to a narrower gap. So a place that symmetry doesn't fix is usually taken from those bands, and is only rough.", "The change that spin–orbit coupling makes to the gap is from HSE06 made self-consistent with it.", "In our tests on five halides of Tl or Pb, HSE06's gap with the coupling was 0.4 to 1.0 eV narrower than the measured one.", "Coordinates of k are in the reciprocal axes of the conventional cell."], "caution": "The crystal's structure or ground state is in some doubt; see the notes after the results.", "structure": {"cell": {"a": 7.55, "c": 22.75}, "sites": [["Cs", "3a", 0, 0, 0], ["Tl", "3a", 0, 0, 0.2334], ["Tl", "3a", 0, 0, 0.7602], ["P", "3a", 0, 0, 0.4047], ["Br", "9b", 0.1682, 0.8318, 0.3277], ["Br", "9b", 0.1774, 0.8226, 0.1287]], "relaxed_in": "r²SCAN+rVV10", "starting_structure": "a calculated one from the Alexandria database"}, "values": {"band_gap_eV": 2.9, "gap_type": "indirect", "valence_top_at": "near k = (0.16, 0.16, 1.5)", "conduction_bottom_at": "Γ", "least_direct_gap_eV": 3.15, "least_direct_gap_at": "near k = (0.24, 0, 1.42)", "band_gap_with_spin_orbit_eV": 2.73, "least_direct_gap_with_spin_orbit_eV": 2.91}, "ground_state": {"method": "r²SCAN+rVV10", "program": "dft", "energy_above_hull_meV_per_atom": 92, "band_gap_eV": 2.46, "band_gap_with_spin_orbit_eV": 2.3, "magnetic_order": "none"}, "notes_on_the_results": {"notes": ["The remaining notes are on the crystal's structure and ground state.", "The crystal's relaxation began in space group R3 with 10 atoms in the primitive cell, and ended within 0.03 Å of the higher symmetry of space group R3m.", "The crystal's strongest bonds, judged by their lengths, formed layers before its relaxation, and now form a three-dimensional network."]}, "run_times": {"this_property": ["HSE06 single point with band energies, 2 runs (10 atoms): 21 s (16 k-points, bands at 4 k-points) and 34 s (25 k-points, bands at 5 k-points) on 16 vCPUs (Intel Xeon).", "HSE06+SOC single point with band energies (10 atoms, 16 k-points, bands at 4 k-points): 4.5 min on 16 vCPUs (Intel Xeon).", "Together these used 87 vCPU-minutes."]}}